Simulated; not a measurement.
{"formula": "MgV4Rh5", "space_group": "P4/mmm", "property": "electric field gradients and quadrupole couplings", "method": {"name": "r²SCAN", "program": "dft", "known_error": "In our tests on 74 crystals, none a known magnet or with a U, 83 quadrupole couplings lay typically 10% from the measured ones, but small ones can be far off, and in four salts with nearly degenerate d orbitals Fe's Mössbauer splittings were mostly 1.6 to 3 times too large."}, "notes": ["The gradients are for atoms at rest. Vzz is the tensor's principal value of largest size. A coupling is the size of eQVzz/h, for the isotope's tabulated quadrupole moment Q (Stone, IAEA, INDC(NDS)-0833, 2021). A site's number counts its element's sites in the structure's order.", "The gradients are those of the magnetic state, whose order, uneven filling of the orbitals or slight distortion can give a site a gradient or an asymmetry that the structure's symmetry forbids. Where it makes a site's atoms differ, the largest is given. An NQR line leaves out the hyperfine field of that order, which would split it.", "The remaining notes are on the crystal's structure and ground state.", "r²SCAN can give a metal moments that are too large, or that the real one lacks, and can choose the wrong order."], "caution": "Some of these results are doubtful; see the notes after them.", "values": {"sites": {"Mg": {"Vzz_1e21_V_per_m2": -0.25, "asymmetry": 0.0, "isotope": "25Mg", "quadrupole_coupling_size_MHz": 1.18, "highest_NQR_line_MHz": 0.354}, "V1": {"Vzz_1e21_V_per_m2": 0.67, "asymmetry": 0.0, "Vzz_axis": "along c", "isotope": "51V", "quadrupole_coupling_size_MHz": 0.838, "highest_NQR_line_MHz": 0.18}, "V2": {"Vzz_1e21_V_per_m2": 0.69, "asymmetry": 0.0, "Vzz_axis": "along c", "isotope": "51V", "quadrupole_coupling_size_MHz": 0.864, "highest_NQR_line_MHz": 0.185}, "Rh1": {"Vzz_1e21_V_per_m2": 1.19, "asymmetry": 0.0}, "Rh2": {"Vzz_1e21_V_per_m2": 6.22, "asymmetry": 0.0}, "Rh3": {"Vzz_1e21_V_per_m2": 2.12, "asymmetry": 0.0}}}, "structure": {"cell": {"a": 2.805, "c": 17.651}, "sites": [["Mg", "1a", 0, 0, 0], ["V", "2g", 0, 0, 0.1993], ["V", "2g", 0, 0, 0.3999], ["Rh", "1d", 0.5, 0.5, 0.5], ["Rh", "2h", 0.5, 0.5, 0.1085], ["Rh", "2h", 0.5, 0.5, 0.3012]], "relaxed_in": "r²SCAN", "starting_structure": "a calculated one from the Alexandria database"}, "ground_state": {"method": "r²SCAN", "program": "dft", "energy_above_hull_meV_per_atom": 49, "magnetic_order": "antiferromagnetic", "kind_of_order_is_decided_in_this_method": false}, "notes_on_the_results": {"notes": ["By Löwdin's projections, V1's d orbitals hold 3.80 electrons, and dxy + dx²−y² − (dxz + dyz)/2 − dz² is +0.09, with z along the axis of Vzz; V2's d orbitals hold 3.80 electrons, and dxy + dx²−y² − (dxz + dyz)/2 − dz² is +0.06, with z along the axis of Vzz. These counts move charge from anions to cations, so they compare only between sites with like neighbours, and to about 0.03 electron. A positive imbalance makes Vzz more positive, but uneven p orbitals, which aren't counted, often outweigh it.", "At Mg, Rh1, Rh2 and Rh3, a coarser mesh of k-points may change the gradient by up to a quarter, or by 0.04 × 10²¹ V/m² where it is small.", "The remaining notes are on the crystal's structure and ground state.", "The magnetic order is undecided, since the lowest states are too close to rank with confidence."]}, "run_times": {"this_property": ["r²SCAN single point with electric field gradients, 2 runs (10 atoms, spin-polarised): 2.3 min (1,352 k-points) and 3.2 min (2,904 k-points) on 16 vCPUs (AMD EPYC).", "r²SCAN single point (10 atoms, 676 k-points, spin-polarised): 69 s on 16 vCPUs (AMD EPYC).", "Together these used 1.8 vCPU-hours."]}}